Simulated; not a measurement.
{"material": "Cu(111) on CoSi(110) (FeSi structure)", "family": "metal films on silicides and a germanide", "design": {"metal": "Cu(111)", "substrate": "CoSi(110)"}, "interface": "Cu(111) on CoSi(110) (FeSi structure)", "metal_structure": "fcc", "model": "A clean film on a clean face, at 0 K. It is strained to a common cell with at least six of its atoms to a layer, and never to a smaller one or a multiple of that, even where the two lattices match, so it usually meets the face at many different sites. The work of adhesion is the work to part them, or twice the metal's surface energy if that is less. The contact angle follows from it by the Young–Dupré equation.", "method": "r²SCAN+rVV10 with PAW at 450 eV, in the DFT code. The learned potential PET-MAD searched for the face's reconstruction and the film's placing, and DFT relaxed the lowest that it found, with the ceramic's lower half held and the film's outer layers rigid. There is no dipole correction. Each material's crystal and surface energy, and an insulator's band edges, were calculated once beforehand, and aren't among this design's timed runs.", "check_against_measurements": {"summary": "No measurement of wetting was found for these crystals, so the values are unchecked. On insulating oxides and halides, the same method's changes were 0.73 J/m² off, against 0.84 for predicting none.", "properties": {}}, "work_of_adhesion_J_per_m2": 3.05, "work_to_part_J_per_m2": 3.05, "work_to_part_before_sides_relax_J_per_m2": 3.41, "work_to_part_by_PET_MAD_J_per_m2": 2.53, "contact_angle_degrees": 50, "metal_surface_energy_J_per_m2": 1.85, "ceramic_surface_energy_mean_of_both_faces_J_per_m2": 2.45, "first_layer_above_highest_ceramic_atom_angstrom": 1.6, "first_layer_to_nearest_ceramic_atom": {"Cu–Si": {"least_angstrom": 2.21, "mean_angstrom": 2.39}, "Cu–Co": {"least_angstrom": 2.53, "mean_angstrom": 2.72}}, "in_the_top_angstrom_of_a_cell_of_the_bare_face": "2 Si and 1 Co", "area_angstrom2": 54.2, "film_principal_strains": [0.0033, -0.0169], "angle_as_laid_between_film_shortest_in_plane_bond_and_face_shortest_repeat_degrees": 29.5, "k_mesh": [6, 2, 1], "crystals": ["CoSi is indexed in P213, with a = 4.376 Å, as DFT relaxed it. It started from the Crystallography Open Database's entry 1010036, which PET-MAD relaxed first."], "structure_relaxed_by_PET_MAD": {"cell_angstrom": [[0.0, 4.376, 0.0], [-12.376, 0.0, 0.0], [0.0, 0.0, 27.617]], "elements": ["Si", "Si", "Co", "Co", "Si", "Si", "Co", "Co", "Co", "Co", "Co", "Co", "Si", "Si", "Si", "Si", "Si", "Si", "Co", "Co", "Si", "Si", "Co", "Co", "Co", "Co", "Co", "Co", "Si", "Si", "Si", "Si", "Si", "Si", "Co", "Co", "Si", "Si", "Co", "Co", "Co", "Co", "Co", "Co", "Si", "Si", "Si", "Si", "Cu", "Cu", "Cu", "Cu", "Cu", "Cu", "Cu", "Cu", "Cu", "Cu", "Cu", "Cu", "Cu", "Cu", "Cu", "Cu", "Cu", "Cu", "Cu", "Cu", "Cu", "Cu", "Cu", "Cu", "Cu", "Cu", "Cu", "Cu", "Cu", "Cu", "Cu", "Cu", "Cu", "Cu", "Cu", "Cu", "Cu", "Cu", "Cu", "Cu"], "positions_angstrom": [[-2.959, 2.656, 5.5], [-9.147, 2.656, 5.5], [-2.418, 0.489, 6.094], [-8.607, 0.489, 6.094], [-0.535, 1.741, 6.042], [-6.723, 1.741, 6.042], [-0.067, 3.885, 6.728], [-6.255, 3.885, 6.728], [-4.607, 1.748, 6.892], [-10.795, 1.748, 6.892], [-2.205, 2.664, 7.656], [-8.393, 2.664, 7.656], [-4.101, 3.984, 7.426], [-10.289, 3.984, 7.426], [-1.541, 0.422, 8.167], [-7.729, 0.422, 8.167], [-12.348, 2.6, 8.536], [-6.16, 2.6, 8.536], [-5.522, 0.472, 9.136], [-11.71, 0.472, 9.136], [-3.682, 1.784, 9.112], [-9.87, 1.784, 9.112], [-3.094, 3.92, 9.768], [-9.282, 3.92, 9.768], [-1.542, 1.732, 10.02], [-7.722, 1.731, 10.035], [-5.301, 2.66, 10.688], [-11.483, 2.656, 10.642], [-0.962, 3.969, 10.651], [-7.145, 3.974, 10.696], [-4.668, 0.426, 11.284], [-10.843, 0.414, 11.246], [-3.102, 2.604, 11.636], [-9.288, 2.61, 11.638], [-2.445, 0.462, 12.154], [-8.633, 0.475, 12.168], [-0.553, 1.787, 12.254], [-6.728, 1.81, 12.365], [-0.008, 3.916, 12.812], [-6.178, 3.943, 12.946], [-4.582, 1.73, 13.142], [-10.817, 1.718, 13.065], [-2.155, 2.627, 13.711], [-8.447, 2.66, 13.751], [-4.02, 3.986, 13.787], [-10.358, 3.958, 13.791], [-1.515, 0.417, 14.198], [-7.842, 0.44, 14.227], [-3.439, 5.737, 15.628], [-2.25, 3.59, 16.053], [-5.91, 5.657, 15.534], [-4.703, 3.443, 15.928], [-8.389, 5.855, 16.124], [-7.11, 3.499, 15.964], [-10.811, 5.833, 15.669], [-9.585, 3.634, 15.957], [-13.29, 5.933, 16.04], [-12.116, 3.684, 15.54], [-3.47, 2.826, 18.02], [-2.232, 5.069, 18.006], [-5.928, 2.8, 17.989], [-4.686, 5.028, 17.841], [-8.421, 2.88, 18.074], [-7.134, 5.015, 18.008], [-10.918, 2.83, 17.872], [-9.673, 5.046, 18.019], [-13.344, 2.888, 18.048], [-12.101, 5.018, 17.929], [-3.46, 4.288, 20.061], [-2.222, 2.1, 20.061], [-5.935, 4.288, 20.061], [-4.697, 2.1, 20.061], [-8.41, 4.288, 20.061], [-7.172, 2.1, 20.061], [-10.885, 4.288, 20.061], [-9.648, 2.1, 20.061], [-13.361, 4.288, 20.061], [-12.123, 2.1, 20.061], [-3.46, 5.747, 22.117], [-2.222, 3.559, 22.117], [-5.935, 5.747, 22.117], [-4.697, 3.559, 22.117], [-8.41, 5.747, 22.117], [-7.172, 3.559, 22.117], [-10.885, 5.747, 22.117], [-9.648, 3.559, 22.117], [-13.361, 5.747, 22.117], [-12.123, 3.559, 22.117]]}, "structure_relaxed_by_DFT": {"cell_angstrom": [[0.0, 4.376, 0.0], [-12.376, 0.0, 0.0], [0.0, 0.0, 27.617]], "elements": ["Si", "Si", "Co", "Co", "Si", "Si", "Co", "Co", "Co", "Co", "Co", "Co", "Si", "Si", "Si", "Si", "Si", "Si", "Co", "Co", "Si", "Si", "Co", "Co", "Co", "Co", "Co", "Co", "Si", "Si", "Si", "Si", "Si", "Si", "Co", "Co", "Si", "Si", "Co", "Co", "Co", "Co", "Co", "Co", "Si", "Si", "Si", "Si", "Cu", "Cu", "Cu", "Cu", "Cu", "Cu", "Cu", "Cu", "Cu", "Cu", "Cu", "Cu", "Cu", "Cu", "Cu", "Cu", "Cu", "Cu", "Cu", "Cu", "Cu", "Cu", "Cu", "Cu", "Cu", "Cu", "Cu", "Cu", "Cu", "Cu", "Cu", "Cu", "Cu", "Cu", "Cu", "Cu", "Cu", "Cu", "Cu", "Cu"], "positions_angstrom": [[-2.959, 2.656, 5.5], [-9.147, 2.656, 5.5], [-2.418, 0.489, 6.094], [-8.607, 0.489, 6.094], [-0.535, 1.741, 6.042], [-6.723, 1.741, 6.042], [-0.067, 3.885, 6.728], [-6.255, 3.885, 6.728], [-4.607, 1.748, 6.892], [-10.795, 1.748, 6.892], [-2.205, 2.664, 7.656], [-8.393, 2.664, 7.656], [-4.101, 3.984, 7.426], [-10.289, 3.984, 7.426], [-1.541, 0.422, 8.167], [-7.729, 0.422, 8.167], [-12.348, 2.6, 8.536], [-6.16, 2.6, 8.536], [-5.522, 0.472, 9.136], [-11.71, 0.472, 9.136], [-3.682, 1.784, 9.112], [-9.87, 1.784, 9.112], [-3.094, 3.92, 9.768], [-9.282, 3.92, 9.768], [-1.544, 1.737, 10.032], [-7.725, 1.738, 10.05], [-5.303, 2.659, 10.686], [-11.483, 2.653, 10.644], [-0.966, 3.969, 10.647], [-7.149, 3.975, 10.69], [-4.673, 0.426, 11.278], [-10.848, 0.41, 11.244], [-3.111, 2.597, 11.627], [-9.301, 2.601, 11.634], [-2.46, 0.456, 12.152], [-8.646, 0.466, 12.162], [-0.553, 1.776, 12.24], [-6.736, 1.805, 12.352], [-0.018, 3.902, 12.816], [-6.192, 3.937, 12.949], [-4.587, 1.719, 13.144], [-10.824, 1.697, 13.071], [-2.155, 2.621, 13.698], [-8.46, 2.653, 13.744], [-4.036, 3.969, 13.755], [-10.379, 3.941, 13.779], [-1.526, 0.416, 14.181], [-7.864, 0.437, 14.208], [-3.449, 5.748, 15.578], [-2.254, 3.607, 16.023], [-5.916, 5.675, 15.482], [-4.701, 3.466, 15.891], [-8.377, 5.867, 16.083], [-7.1, 3.513, 15.922], [-10.818, 5.85, 15.646], [-9.584, 3.644, 15.934], [-13.313, 5.944, 16.001], [-12.121, 3.703, 15.564], [-3.458, 2.827, 17.97], [-2.226, 5.076, 17.964], [-5.92, 2.805, 17.94], [-4.677, 5.033, 17.806], [-8.412, 2.885, 18.022], [-7.121, 5.021, 17.956], [-10.904, 2.841, 17.845], [-9.656, 5.056, 17.976], [-13.329, 2.9, 17.994], [-12.089, 5.034, 17.88], [-3.453, 4.296, 20.003], [-2.215, 2.109, 20.003], [-5.928, 4.296, 20.003], [-4.691, 2.109, 20.003], [-8.404, 4.296, 20.003], [-7.166, 2.109, 20.003], [-10.879, 4.296, 20.003], [-9.641, 2.109, 20.003], [-13.354, 4.296, 20.003], [-12.116, 2.109, 20.003], [-3.453, 5.755, 22.058], [-2.215, 3.567, 22.058], [-5.928, 5.755, 22.058], [-4.691, 3.567, 22.058], [-8.404, 5.755, 22.058], [-7.166, 3.567, 22.058], [-10.879, 5.755, 22.058], [-9.641, 3.567, 22.058], [-13.354, 5.755, 22.058], [-12.116, 3.567, 22.058]]}, "run_times": ["search of a film's placings with PET-MAD (88 atoms): 76 s on 16 vCPUs (AMD EPYC).", "r²SCAN+rVV10 relaxation of a slab, 5 runs (40 to 88 atoms): 60 to 812 s each on 16 vCPUs (AMD EPYC, Intel Xeon)."]}